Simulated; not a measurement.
{"formula": "Sr4Zr4O11", "space_group": "P1", "property": "effective masses", "method": {"name": "r²SCAN without spin–orbit coupling or phonons, as the bare bands' conductivity masses, averaged over each edge's carriers at 300 K", "program": "The DFT code and BoltzTraP2 26.3.1"}, "notes": ["A carrier's mass is the harmonic mean over directions.", "The distance to the next band is the least at one k-point, among the states within 0.1 eV of the edge.", "Coordinates of k are in the reciprocal axes of the conventional cell."], "caution": "Some of these results are doubtful; see the notes after them.", "structure": {"cell": {"a": 5.814, "b": 5.828, "c": 8.22, "alpha": 89.85, "beta": 89.99, "gamma": 90.02}, "sites": [["Sr", "1a", 0, 0, 0], ["Sr", "1a", 0.0069, 0.0442, 0.499], ["Sr", "1a", 0.5013, 0.5521, 0.4999], ["Sr", "1a", 0.5124, 0.4985, 0.0065], ["Zr", "1a", 0.0032, 0.5232, 0.7533], ["Zr", "1a", 0.0079, 0.5227, 0.2521], ["Zr", "1a", 0.5043, 0.0225, 0.7543], ["Zr", "1a", 0.5052, 0.0242, 0.253], ["O", "1a", 0.0782, 0.5422, 0.0039], ["O", "1a", 0.2235, 0.8064, 0.2934], ["O", "1a", 0.2296, 0.7948, 0.7117], ["O", "1a", 0.2938, 0.31, 0.289], ["O", "1a", 0.4327, 0.0345, 0.0045], ["O", "1a", 0.5735, 0.014, 0.5061], ["O", "1a", 0.7272, 0.7453, 0.7972], ["O", "1a", 0.7224, 0.7385, 0.2227], ["O", "1a", 0.7749, 0.2488, 0.7937], ["O", "1a", 0.7926, 0.2374, 0.2154], ["O", "1a", 0.9391, 0.5, 0.5057]], "relaxed_in": "r²SCAN", "starting_structure": "a calculated one from the Open Quantum Materials Database"}, "values": {"electron_mass_mₑ": 1.1, "electron_masses_by_direction_mₑ": {"along c": 0.8, "at 4° from [110]": 0.83, "at 4° from [1−10]": 5.1}, "electron_density_of_states_mass_mₑ": 1.8, "effective_density_of_conduction_states_at_300_K_per_cm3": 6.2e+19, "conduction_bottom_at": "near k = (−0.09, 0.08, 0.01)", "distance_to_the_next_conduction_band_eV": 0.07, "hole_mass_mₑ": 1.0, "hole_masses_by_direction_mₑ": {"at 4° from [1−10]": 0.39, "at 5° from [110]": 3.8, "at 3° from c": 7.5}, "hole_density_of_states_mass_mₑ": 3.3, "effective_density_of_valence_states_at_300_K_per_cm3": 1.5e+20, "valence_top_at": "near k = (−0.33, 0.25, 0.02)", "distance_to_the_next_valence_band_eV": "over 3"}, "ground_state": {"method": "r²SCAN", "program": "dft", "energy_above_hull_meV_per_atom": 58, "magnetic_order": "none"}, "notes_on_the_results": {"notes": ["Holes, whose edge lies at a point near k = (−0.33, 0.25, 0.02): 0.39 mₑ at 4° from [1−10], 3.82 at 5° from [110] and 7.55 at 3° from c, with a harmonic mean of 1.00. Their density-of-states mass, with all bands and valleys, is 3.30 mₑ. At the edge's own wavevector, the next band lies 3.76 eV lower. Among the states within 0.1 eV of the edge, that vertical distance falls to about 3.63 eV.", "The gap of these bands, 0.59 eV, is well under HSE06's with spin–orbit coupling, 1.14, so their edges may be other states than the real ones, or have other shapes.", "The remaining notes are on the crystal's structure and ground state.", "At its size, the gap in r²SCAN is typically 20 to 40% too narrow, by our tests, and can be under half the real one."], "on_the_method": {"known_error": "These bands' gap is far from HSE06's, which our tests don't cover, and a light band's mass can then be off by a factor of two or more."}}, "run_times": {"this_property": ["r²SCAN single point with band energies, 6 runs (19 atoms, 90 k-points): from 18 s (bands at 2 k-points) to 48 s (bands at 320 k-points) on 16 vCPUs (AMD EPYC), summing to 3.6 min.", "BoltzTraP2, band interpolation and Boltzmann transport (19 atoms, 5 bands, 619 irreducible k-points): 7 s on 4 vCPUs (AMD EPYC).", "Together these used 58 vCPU-minutes."]}}